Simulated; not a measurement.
{"formula": "CaMg3GeN4", "space_group": "Cm", "property": "point defect", "of": {"defect": "Li on Ca's site"}, "method": {"name": "HSE06 supercell at one k-point, with the atoms held where r²SCAN left them after a search in PBEsol, and corrected for its size", "program": "VASP 6.6.1, with our DFT code for the band gap and the permittivities, and pydefect 0.10.1 for the correction", "known_error": "Only two deep acceptors' levels were checked, which were 0.06 and 0.13 eV deeper than measured; it binds localised holes less deeply than our study in r²SCAN, by up to 2 eV in the widest gaps."}, "notes": ["Charges from +1 to −1 were calculated, in a supercell of 72 atoms whose images lie 10.6 Å apart. There, at one mean-value k-point, away from Γ, VASP relaxed nine defect structures with PBEsol, and then, with r²SCAN, the best at each charge that the defect held. A relaxation stops, often at its first step in the second functional, once it is predicted to gain under 4 meV more in the first or 8 meV in the second, and that gain is counted. One that runs out of steps may have up to 50 meV left. The size correction (after Kumagai and Oba) uses a static permittivity of 10.5 to 15.8 by axis.", "Only the nearest neighbours are listed, so longer bonds may be left out.", "The remaining notes are on the crystal's structure and ground state.", "The gap in r²SCAN is typically 20 to 30% too narrow, by our tests."], "structure": {"cell": {"a": 11.378, "b": 3.296, "c": 8.249, "beta": 131.99}, "sites": [["Ca", "2a", 0, 0, 0], ["Mg", "2a", 0.1413, 0, 0.7886], ["Mg", "2a", 0.3381, 0, 0.5367], ["Mg", "2a", 0.7895, 0, 0.152], ["Ge", "2a", 0.5856, 0, 0.3785], ["N", "2a", 0.1395, 0, 0.5378], ["N", "2a", 0.3815, 0, 0.1127], ["N", "2a", 0.5566, 0, 0.8377], ["N", "2a", 0.7257, 0, 0.333]], "relaxed_in": "r²SCAN", "starting_structure": "a calculated one, made by putting other elements into a structure from the Materials Project or the Crystallography Open Database and relaxing it with the learned potential PET-OMat"}, "values": {"host_band_gap_eV": 2.32, "stable_charges": [0, -1], "further_charges_may_be_stable": true, "transition_levels": [{"charges": "0/-1", "above_valence_band_eV": 0.47, "below_conduction_band_eV": 1.85}]}, "ground_state": {"method": "r²SCAN", "program": "our DFT code", "energy_above_hull_meV_per_atom": 47, "magnetic_order": "none"}, "notes_on_the_results": {"notes": ["VASP then ran HSE06 on two of the defect's structures and on the perfect cell, with the atoms held. Those are the states that were stable in r²SCAN or might become so, and the hybrid hasn't tested any other charge. The valence-band top is the perfect cell's highest level, moved by r²SCAN's step from its k-point to the true top, and the gap of 2.3 eV is HSE06's by our DFT code.", "As the Fermi level rises through the gap, the defect's charge goes from 0 to −1. (0/−1) lies 0.47 eV above the valence-band top and 1.85 eV below the conduction-band bottom. No positive state was found to be stable in the gap (but no starting structure put a second hole into the first one's distortion).", "Counting from the valence-band top, the study from r²SCAN's energies, in the same gap, has (0/−1) at 0.68 eV. That study's energy at a charge of 0 isn't plain r²SCAN's, whose self-interaction tends to spread a carrier. The trapped hole's energy is taken from its orbital, as calculated in the same structure without that carrier.", "At a charge of −1, it has 4 N at 2.21 to 2.85 Å and 1 Mg at 2.69 Å, where Ca had 6 N at 2.47 to 2.72 Å (of which 2 N are now 3.03 Å away), and lies 0.4 Å off the site. At a charge of 0, with one unpaired electron and 81% of the atoms' spin on three N, it has 5 N at 2.25 to 2.79 Å, where Ca had 6 N at 2.47 to 2.72 Å (of which 1 N is now 2.91 Å away).", "With self-interaction taken out, the study in r²SCAN traps a hole 0.68 eV from the valence-band top, at a charge of 0. Methods can differ by half an eV or more on such a carrier, even on one structure.", "The remaining notes are on the crystal's structure and ground state.", "The crystal lies 47 meV per atom above another structure of this formula, one built by analogy with a form of CaMg₃SiN₄, in space group I4_1/a."]}, "run_times": {"this_property": ["Our DFT code, r²SCAN single point (9 atoms, 81 k-points): 13 s on 4 vCPUs (Intel Xeon).", "Our DFT code, HSE06 single point with band energies (9 atoms, 81 k-points, bands at 2 k-points): 62 s on 16 vCPUs (Intel Xeon).", "Our DFT code, r²SCAN single point with band energies (9 atoms, 192 k-points, bands at 4 k-points): 18 s on 4 vCPUs (Intel Xeon).", "Our DFT code, r²SCAN DFPT Γ-point phonons, permittivity and Born charges with their ground state (9 atoms, 144 k-points, further k-points of its own for the field's response): 4.3 min on 4 vCPUs (Intel Xeon Platinum 8259CL).", "pydefect, finite-size charge corrections, 14 runs: 2 to 3 s each on 4 vCPUs, summing to 29 s.", "Its runs, timed or not, include those on the perfect crystal, and the semilocal search for the defect's structures."]}}